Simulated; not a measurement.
{"formula": "Ba4MnSn3O12", "space_group": "Im-3m", "property": "infrared spectrum", "method": {"name": "r²SCAN+U (U = 1.7 eV on Mn), from the harmonic vibrations at Γ and the Born charges, with those charges from Berry phases, and with the electronic permittivity in HSE06", "program": "dft", "known_error": "In our tests of r²SCAN on 200 measured infrared and Raman lines of 41 crystals, half of the frequencies were within 1.6% and nine in ten within 7%, soft ones worst, but no intensity was compared with a measurement; none of those tests was on a magnet."}, "notes": ["In our tests HSE06's electronic permittivity was 5% below the measured one in MnO, and 7 to 25% below PBEsol+U's in four oxides.", "Only a few kinds of bond are examined in naming a mode's motion, so it may also stretch others.", "The lines are at their harmonic, transverse frequencies. Stability away from Γ wasn't calculated. Intensities are areas, averaged over directions and for a mole of the formula as it's written. A relative one has the largest as 100, and is null where symmetry forbids the line. Only the main shares of the kinetic energy are given.", "The values leave out spin–orbit coupling.", "The remaining notes are on the crystal's structure and ground state.", "In our tests on oxides, the gap in r²SCAN with a U missed measured ones by 0.5 eV on average, and was about as often too wide as too narrow.", "r²SCAN+U can choose the wrong magnetic order, or give one to a crystal that really has none."], "caution": "The crystal's structure or ground state is in some doubt; see the notes after the results.", "structure": {"cell": {"a": 8.154}, "sites": [["Ba", "8c", 0.25, 0.25, 0.25], ["Mn", "2a", 0, 0, 0], ["Sn", "6b", 0, 0.5, 0.5], ["O", "12d", 0.25, 0, 0.5], ["O", "12e", 0.2413, 0, 0]], "relaxed_in": "r²SCAN+U (U = 1.7 eV on Mn)", "starting_structure": "a calculated one from the Alexandria database"}, "values": {"infrared_active_lines": 8, "strongest_line_cm-1": 238, "its_intensity_km_per_mol": 9043, "total_intensity_km_per_mol": 19988, "highest_polar_longitudinal_frequency_cm-1": 729, "lines": [{"frequency_cm-1": 85, "symmetry": "A2u", "relative_intensity": null, "raman_active": false, "kinetic_energy": "Ba 100%"}, {"frequency_cm-1": 98, "symmetry": "T1u", "relative_intensity": 1, "raman_active": false, "kinetic_energy": "Ba 85%"}, {"frequency_cm-1": 108, "symmetry": "Eu", "relative_intensity": null, "raman_active": false, "kinetic_energy": "Ba 100%"}, {"frequency_cm-1": 119, "symmetry": "T2u", "relative_intensity": null, "raman_active": false, "kinetic_energy": "Ba 91%"}, {"frequency_cm-1": 147, "symmetry": "T1u", "relative_intensity": 9, "raman_active": false, "kinetic_energy": "Ba 52%, Sn 31%"}, {"frequency_cm-1": 154, "symmetry": "T1g", "relative_intensity": null, "raman_active": false, "kinetic_energy": "O 100%"}, {"frequency_cm-1": 168, "symmetry": "T1u", "relative_intensity": 3, "raman_active": false, "kinetic_energy": "Sn 75%, Mn 16%"}, {"frequency_cm-1": 230, "symmetry": "T1u", "relative_intensity": 28, "raman_active": false, "kinetic_energy": "O 69%, Mn 21%"}, {"frequency_cm-1": 238, "symmetry": "T1u", "relative_intensity": 100, "raman_active": false, "kinetic_energy": "O 65%, Sn 32%"}, {"frequency_cm-1": 245, "symmetry": "T2u", "relative_intensity": null, "raman_active": false, "kinetic_energy": "O 64%, Sn 32%"}, {"frequency_cm-1": 256, "symmetry": "T2u", "relative_intensity": null, "raman_active": false, "kinetic_energy": "O 89%"}, {"frequency_cm-1": 275, "symmetry": "T1g", "relative_intensity": null, "raman_active": false, "kinetic_energy": "O 100%"}, {"frequency_cm-1": 304, "symmetry": "T2g", "relative_intensity": null, "raman_active": true, "kinetic_energy": "O 100%"}, {"frequency_cm-1": 321, "symmetry": "T2u", "relative_intensity": null, "raman_active": false, "kinetic_energy": "Sn 49%, O 46%"}, {"frequency_cm-1": 369, "symmetry": "T1u", "relative_intensity": 8, "raman_active": false, "kinetic_energy": "Mn 51%, O 40%"}, {"frequency_cm-1": 409, "symmetry": "T2g", "relative_intensity": null, "raman_active": true, "kinetic_energy": "O 100%"}, {"frequency_cm-1": 446, "symmetry": "Eg", "relative_intensity": null, "raman_active": true, "kinetic_energy": "O 100%", "motion": "stretches Sn–O and Mn–O"}, {"frequency_cm-1": 468, "symmetry": "T1u", "relative_intensity": 31, "raman_active": false, "kinetic_energy": "O 99%", "motion": "stretches Sn–O and Mn–O"}, {"frequency_cm-1": 515, "symmetry": "A2g", "relative_intensity": null, "raman_active": false, "kinetic_energy": "O 100%", "motion": "stretches Sn–O"}, {"frequency_cm-1": 641, "symmetry": "A1g", "relative_intensity": null, "raman_active": true, "kinetic_energy": "O 100%", "motion": "stretches Sn–O and Mn–O"}, {"frequency_cm-1": 664, "symmetry": "T1u", "relative_intensity": 40, "raman_active": false, "kinetic_energy": "O 94%", "motion": "stretches Sn–O"}, {"frequency_cm-1": 746, "symmetry": "Eg", "relative_intensity": null, "raman_active": true, "kinetic_energy": "O 100%", "motion": "stretches Sn–O"}]}, "ground_state": {"method": "r²SCAN+U", "program": "dft", "energy_above_hull_meV_per_atom": 41, "magnetic_order": "ferromagnetic", "kind_of_order_is_decided_in_this_method": false}, "notes_on_the_results": {"notes": ["By symmetry, the optical modes are A1g + 2Eg + 2T2g, seen in Raman spectra alone; 8T1u, seen in infrared spectra alone; and A2g + A2u + Eu + 2T1g + 4T2u, seen in neither.", "The Born charges, as means over directions and each element's atoms, are 2.75 for Ba, 4.62 for Mn, 4.93 for Sn and −2.54 for O. A line's dipole needn't follow from the mean Born charges, since their principal values run from −4.44 to −1.66 for O. A flat surface's strongest phonon polariton, at which the permittivity is −1, lies at 713 cm⁻¹, and most of its motion is that of lines of higher frequency than the one at 238 cm⁻¹.", "The remaining notes are on the crystal's structure and ground state.", "The magnetic order is undecided, since the lowest states are too close to rank with confidence. The spins lie 7.1 Å or more apart and hardly couple, so they would be paramagnetic at all but the lowest temperatures.", "The gap depends on the order: in r²SCAN+U and on the same k-points, another state, with opposed spins and no net moment, has a gap that is 0.14 eV wider."]}, "run_times": {"this_property": ["r²SCAN+U finite-difference Γ-point phonons with their ground state (20 atoms, 4×4×4 k-mesh, spin-polarised): 1.8 min on 16 vCPUs (AMD EPYC).", "r²SCAN+U single point with Berry-phase polarisation, 7 runs (20 atoms, 4×4×4 k-mesh, spin-polarised): 16 to 30 s each on 4 vCPUs (AMD EPYC), summing to 2.9 min.", "r²SCAN+U single point with Berry-phase polarisation, 3 runs (20 atoms, 4×4×4 k-mesh, spin-polarised): 16 to 20 s each on 16 vCPUs (AMD EPYC), summing to 53 s.", "HSE06 single point (20 atoms, 3×3×3 k-mesh, spin-polarised): 24 s on 16 vCPUs (AMD EPYC).", "HSE06 DFPT permittivity and Born charges with their ground state (20 atoms, 3×3×3 k-mesh, further k-points of its own for the field's response, spin-polarised): 2.4 min on 32 vCPUs (AMD EPYC).", "Together these used 2.3 vCPU-hours."]}}